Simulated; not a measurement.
{"formula": "SrZn(OH)4·H2O", "space_group": "P-1", "property": "dielectric response", "method": {"name": "r²SCAN perturbation theory, at 0 K", "program": "dft"}, "notes": ["Harmonic stretches of bonds to H lie several per cent above the real ones.", "Any group that turns in the real crystal, and would add to the static permittivity, is held here in one orientation.", "The indices and the reflectance, at normal incidence, hold well below the gap and above the vibrations, and the polarisability is by Clausius and Mossotti's relation. A single permittivity is a mean over directions, and the single index and the reflectance follow from the mean electronic permittivity. The principal indices are listed lowest first, and the birefringence is their spread.", "Tensors have x along a and y in the plane of a and b, and a Born tensor is that of the atom at its site's listed position, with a row for each direction of the field. An element's sites are numbered in the structure's order.", "The listed frequencies are harmonic, at Γ and transverse, with each degenerate set given once. Stability away from Γ wasn't calculated.", "The remaining notes are on the crystal's structure and ground state.", "The gap in r²SCAN is typically 20 to 30% too narrow, by our tests."], "structure": {"cell": {"a": 6.166, "b": 6.324, "c": 7.764, "alpha": 74.98, "beta": 65.69, "gamma": 71.86}, "sites": [["Sr", "2i", 0.058, 0.4071, 0.2523], ["Zn", "2i", 0.4049, 0.7608, 0.23], ["O", "2i", 0.1771, 0.7861, 0.106], ["O", "2i", 0.1829, 0.8961, 0.7098], ["O", "2i", 0.247, 0.3256, 0.9091], ["O", "2i", 0.2805, 0.5144, 0.4307], ["O", "2i", 0.3341, 0.0324, 0.3393], ["H", "2i", 0.0511, 0.017, 0.7782], ["H", "2i", 0.1813, 0.1985, 0.9255], ["H", "2i", 0.236, 0.8129, 0.9682], ["H", "2i", 0.234, 0.9575, 0.5692], ["H", "2i", 0.4194, 0.3987, 0.4448], ["H", "2i", 0.49, 0.0598, 0.3182]], "relaxed_in": "r²SCAN", "starting_structure": "a calculated one from the Materials Project"}, "values": {"static_permittivity": 6.21, "electronic_permittivity": 2.53, "ionic_permittivity": 3.68, "refractive_index": 1.59, "principal_refractive_indices": [1.579, 1.594, 1.601], "birefringence": 0.023, "reflectance_below_the_gap": 0.052, "electronic_polarisability_Å3_per_formula_unit": 10.5, "static_permittivity_tensor": [[5.7, 0.09, 0.49], [0.09, 5.79, 0.31], [0.49, 0.31, 7.15]], "electronic_permittivity_tensor": [[2.55, -0.01, -0.01], [-0.01, 2.5, 0.02], [-0.01, 0.02, 2.56]], "born_charges_e": [{"site": "Sr", "mean": 2.35, "tensor": [[2.27, 0, 0.06], [0.02, 2.43, -0.02], [0.07, 0.03, 2.35]]}, {"site": "Zn", "mean": 1.86, "tensor": [[2.04, 0.07, -0.03], [0.04, 1.82, -0.04], [-0.06, 0, 1.73]]}, {"site": "O1", "mean": -1.44, "tensor": [[-1.59, 0.04, -0.12], [0.04, -1.45, -0.01], [-0.13, 0, -1.29]]}, {"site": "O2", "mean": -1.4, "tensor": [[-1.26, 0.01, 0.16], [-0.05, -1.13, -0.28], [0.12, -0.13, -1.8]]}, {"site": "O3", "mean": -1.4, "tensor": [[-1.53, 0.23, 0.11], [0.32, -1.14, -0.12], [0.13, -0.13, -1.51]]}, {"site": "O4", "mean": -1.35, "tensor": [[-1.28, -0.2, 0.03], [-0.22, -1.23, 0.1], [0.08, 0.06, -1.55]]}, {"site": "O5", "mean": -1.46, "tensor": [[-1.19, 0.01, -0.04], [0, -1.6, -0.08], [-0.05, -0.05, -1.59]]}, {"site": "H1", "mean": 0.64, "tensor": [[0.48, -0.33, -0.26], [-0.27, 0.86, 0.49], [-0.18, 0.41, 0.59]]}, {"site": "H2", "mean": 0.36, "tensor": [[0.45, 0.01, 0.04], [-0.05, 0.29, -0.02], [0.04, -0.05, 0.34]]}, {"site": "H3", "mean": 0.39, "tensor": [[0.35, 0.01, 0.11], [0.02, 0.3, -0.03], [0.06, -0.05, 0.51]]}, {"site": "H4", "mean": 0.71, "tensor": [[0.3, 0.04, -0.03], [0.04, 0.24, -0.03], [-0.09, -0.15, 1.59]]}, {"site": "H5", "mean": 0.32, "tensor": [[0.33, 0.08, 0.02], [0.05, 0.31, 0.05], [0.04, 0.04, 0.33]]}, {"site": "H6", "mean": 0.41, "tensor": [[0.63, 0.02, -0.07], [0.07, 0.29, 0], [-0.03, 0, 0.31]]}], "infrared_active_frequencies_cm-1": [101, 104, 129, 150, 174, 179, 205, 218, 241, 244, 266, 287, 290, 328, 383, 405, 440, 456, 494, 574, 628, 692, 751, 791, 835, 870, 901, 1011, 1052, 1673, 2904, 3089, 3643, 3742, 3753, 3798], "permittivity_that_each_adds": [0.37, 0.18, 0.07, 0.02, 0.33, 0.25, 0.14, 0.16, 0.23, 0.21, 0.35, 0.13, 0.21, 0.09, 0.22, 0.14, 0.07, 0.13, 0.01, 0.04, 0.03, 0.04, 0.04, 0.05, 0.05, 0.0, 0.02, 0.01, 0.02, 0.0, 0.04, 0.02, 0.0, 0.0, 0.0, 0.0], "other_optical_frequencies_cm-1": [54, 67, 93, 111, 124, 130, 140, 171, 191, 210, 230, 236, 250, 274, 278, 290, 327, 406, 446, 459, 490, 516, 570, 625, 646, 737, 775, 825, 891, 945, 1001, 1158, 1682, 2865, 3076, 3639, 3744, 3753, 3794], "highest_polar_longitudinal_frequency_cm-1": 3800}, "ground_state": {"method": "r²SCAN", "program": "dft", "energy_above_hull_meV_per_atom": 0, "magnetic_order": "none"}, "notes_on_the_results": {"notes": ["Of the 3.68 that the ions add to the mean permittivity, 0.37 comes from the vibration at 101 cm⁻¹ (kinetic energy 57% O and 30% Sr), 0.35 from that at 266 cm⁻¹ (77% O) and 0.33 from that at 174 cm⁻¹ (71% O and 18% Sr). The polar vibrations' mean frequency, weighted by what each adds and taken over inverse squares, is 188 cm⁻¹.", "The lowest optical vibration's kinetic energy is 36% Sr, 36% Zn and 27% O, and the highest one's 94% H.", "The structure's symmetry forbids piezoelectricity."], "on_the_method": {"known_error": "In our tests against measurements, in r²SCAN, electronic permittivities of main-group and closed-shell compounds were typically 4% too high (65 crystals), and static ones under 20 were 4% off (85, mostly measured at room temperature), but no tested crystal was molecular or hydrogen-bonded."}}, "run_times": {"this_property": ["r²SCAN DFPT Γ-point phonons, permittivity and Born charges with their ground state (26 atoms, 48 k-points, further k-points of its own for the field's response): 61 s on 16 vCPUs (Intel Xeon)."]}}